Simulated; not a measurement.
{"formula": "Ag2GeTeO6", "space_group": "R3", "property": "Bader charges", "method": {"name": "r²SCAN, with Bader's analysis of the density", "program": "our DFT code", "known_error": "In our tests on over 100 crystals, our DFT code's and VASP's mean charges of an element differed by 0.01 e in the median, and by about 0.3 e at most, in perchlorates, where our DFT code's match a calculation with all the electrons."}, "notes": ["A Bader charge is not an oxidation state: in a salt it's usually smaller, and in an alloy it also counts how the atoms share the space.", "Our own script averages the atoms' charges, and gives any maximum of the density on a bond between two like atoms of a non-metal or metalloid to those atoms.", "The values leave out spin–orbit coupling.", "The remaining notes are on the crystal's structure and ground state.", "r²SCAN puts Cu's and Ag's filled d levels too high, so such a compound's gap is typically 0.8 to 1.5 eV too narrow, and can close."], "values": {"mean_charges_e": {"Ag": 0.72, "Ge": 2.51, "Te": 3.37, "O": -1.22}, "mean_basin_volumes_Å3": {"Ag": 18.1, "Ge": 6.2, "Te": 8.8, "O": 12.9}}, "structure": {"cell": {"a": 5.115, "c": 17.043}, "sites": [["Ag", "3a", 0, 0, 0], ["Ag", "3a", 0, 0, 0.2862], ["Ge", "3a", 0, 0, 0.4788], ["Te", "3a", 0, 0, 0.8062], ["O", "9b", 0.0096, 0.3891, 0.0786], ["O", "9b", 0.0504, 0.7169, 0.5388]], "relaxed_in": "r²SCAN", "starting_structure": "a calculated one, made by putting other elements into a structure from the Materials Project or the Crystallography Open Database and relaxing it with the learned potential PET-OMat"}, "ground_state": {"method": "r²SCAN", "program": "our DFT code", "energy_above_hull_meV_per_atom": 0, "magnetic_order": "none"}, "run_times": {"this_property": ["Our DFT code, r²SCAN single point with Bader charges (10 atoms, 320 k-points): 20 s on 4 vCPUs (AMD EPYC)."]}}